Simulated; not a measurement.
{"material": "amorphous Hf₀.₆Sc₀.₄O₁.₈ on monolayer MoTe₂", "family": "amorphous insulators on monolayer channels", "design": {"channel": "MoTe2", "host": "Hf", "guest": "Sc", "share": 0.4, "nitrogen": 0}, "what": "one cell of amorphous Hf₀.₆Sc₀.₄O₁.₈", "formula": "Hf21Sc14O63", "method": "Quenched from the melt with the learned potential PET-MAD, which also gave the vibrations, and relaxed with its cell in r²SCAN (our DFT code). The gap with vibrations is from one snapshot, so its difference from the gap at rest is noisy. A gap is at Γ. It passes over one filled level for every 20 anions, and up to as many empty ones that are spread over fewer than ten atoms. The optical permittivity is from r²SCAN in VASP.", "check_against_measurements": {"summary": "This method failed its check, against 20 barriers for holes by photoemission on MoS₂ and WS₂ of one or more layers. A change of insulator was 1.31 eV off (root mean square), where 0.5 was allowed and predicting no change gives 1.28. The values were 1.0 eV off, and the worst, one each of TiO₂ and ZnO, 2.5 eV. Three changes of channel on silica were 0.95 eV off, against 0.57. Six conduction edges by internal photoemission were from 0.4 eV too low to 1.4 eV too high. These figures are from before hydrogen was tethered to the anions in the melt. The channel's gap, which the barrier for electrons subtracts, is unchecked, as are the density, the permittivity and the bonds.", "properties": {}}, "caveats": ["By our own rule, a cell is partly crystallised if its cations' strongest Bragg peak is over half a perfect crystal's. Glassy ones have 0.15 to 0.4 of it, and some lie between.", "The hybrid's gaps of these glasses can miss those of real films by about 2 eV either way. Silica's is 9.9 eV against a measured 8.9 (Afanas'ev and Stesmans, 2000)."], "quench_ps": 13.8, "partly_crystallised": false, "density_g_cm3": 6.975, "optical_permittivity_zz": 4.083, "gap_ev": {"r2scan": 4.497, "hse06": 5.663, "dielectric_dependent_pbe0": 6.38, "dielectric_dependent_pbe0_with_vibrations": 6.226}, "cations": {"Hf": {"anions_around": 6.095, "median_bond_angstrom": 2.095}, "Sc": {"anions_around": 6.0, "median_bond_angstrom": 2.131}}, "largest_force_left_ev_angstrom": 0.042, "structure_from_learned_potential": {"lattice_angstrom": [[10.885, 0.0, 0.0], [0.0, 10.885, 0.0], [0.0, 0.0, 10.885]], "sites_fractional": [["O", 0.9409, 0.0069, 0.3854], ["Sc", 0.9468, 0.4778, 0.0244], ["O", 0.7852, 0.1972, 0.4043], ["O", 0.1773, 0.5276, 0.3611], ["Hf", 0.6418, 0.7422, 0.0259], ["Sc", 0.6013, 0.4478, 0.2259], ["O", 0.9573, 0.6038, 0.1689], ["Sc", 0.7267, 0.3223, 0.918], ["O", 0.7542, 0.4697, 0.6197], ["O", 0.3019, 0.6172, 0.7692], ["Hf", 0.6084, 0.4495, 0.5117], ["O", 0.9472, 0.5917, 0.4309], ["O", 0.0815, 0.5751, 0.9401], ["O", 0.7596, 0.7285, 0.8872], ["O", 0.6141, 0.7007, 0.6569], ["Hf", 0.0879, 0.7159, 0.0891], ["Hf", 0.6979, 0.5809, 0.7852], ["Hf", 0.6141, 0.1586, 0.4784], ["O", 0.6524, 0.0499, 0.6277], ["Hf", 0.7505, 0.0554, 0.7882], ["O", 0.5913, 0.3255, 0.374], ["O", 0.1673, 0.7584, 0.2647], ["Sc", 0.1113, 0.6803, 0.4648], ["Hf", 0.9619, 0.1843, 0.4501], ["O", 0.9744, 0.8079, 0.9755], ["O", 0.2662, 0.6185, 0.1071], ["O", 0.5451, 0.6253, 0.8962], ["O", 0.3738, 0.8483, 0.7483], ["O", 0.9036, 0.286, 0.0443], ["Sc", 0.6763, 0.8578, 0.5588], ["O", 0.6402, 0.5637, 0.372], ["O", 0.9957, 0.2545, 0.2706], ["Hf", 0.2907, 0.1744, 0.3469], ["O", 0.5545, 0.2829, 0.6056], ["O", 0.4684, 0.8017, 0.0144], ["O", 0.6003, 0.414, 0.8139], ["O", 0.2986, 0.3672, 0.702], ["O", 0.8913, 0.6389, 0.7107], ["O", 0.1729, 0.0789, 0.742], ["Sc", 0.0873, 0.9878, 0.6081], ["Hf", 0.181, 0.4578, 0.8181], ["Hf", 0.086, 0.2297, 0.0944], ["Hf", 0.9425, 0.4902, 0.6104], ["O", 0.8203, 0.2241, 0.7968], ["O", 0.0902, 0.8503, 0.7356], ["O", 0.6504, 0.2803, 0.1038], ["Sc", 0.357, 0.9235, 0.0986], ["O", 0.7789, 0.0688, 0.16], ["Hf", 0.7979, 0.926, 0.3011], ["Sc", 0.9116, 0.9682, 0.0438], ["O", 0.0658, 0.0506, 0.1216], ["O", 0.8088, 0.4846, 0.9071], ["O", 0.5943, 0.1712, 0.8801], ["O", 0.6659, 0.5895, 0.127], ["O", 0.0997, 0.4189, 0.1416], ["O", 0.1431, 0.1052, 0.4338], ["O", 0.02, 0.3831, 0.7409], ["Sc", 0.7841, 0.6434, 0.2816], ["Hf", 0.1026, 0.9391, 0.3061], ["O", 0.2277, 0.8105, 0.9825], ["O", 0.8205, 0.435, 0.2548], ["O", 0.5056, 0.0186, 0.1696], ["Hf", 0.2817, 0.4686, 0.5417], ["O", 0.2826, 0.9892, 0.2705], ["O", 0.3357, 0.0337, 0.9595], ["O", 0.7786, 0.7852, 0.4177], ["O", 0.2615, 0.2435, 0.176], ["Hf", 0.6168, 0.0949, 0.0559], ["Sc", 0.4688, 0.9346, 0.3515], ["O", 0.9633, 0.1243, 0.6224], ["O", 0.7058, 0.9665, 0.9535], ["O", 0.4435, 0.1095, 0.4218], ["O", 0.9961, 0.3645, 0.4789], ["O", 0.49, 0.8446, 0.5129], ["Sc", 0.4764, 0.2996, 0.7671], ["O", 0.4568, 0.5226, 0.5804], ["Hf", 0.3286, 0.648, 0.2866], ["O", 0.6477, 0.9862, 0.3924], ["Sc", 0.8096, 0.2552, 0.2133], ["O", 0.9661, 0.8575, 0.205], ["O", 0.4322, 0.7862, 0.2535], ["O", 0.298, 0.3275, 0.4373], ["O", 0.3315, 0.4571, 0.9451], ["O", 0.8129, 0.8973, 0.6944], ["Hf", 0.0074, 0.4537, 0.3076], ["Hf", 0.9242, 0.7951, 0.797], ["Sc", 0.0131, 0.1959, 0.7927], ["Hf", 0.2464, 0.9361, 0.837], ["O", 0.4199, 0.4899, 0.2327], ["Hf", 0.3659, 0.6551, 0.9362], ["O", 0.1162, 0.8608, 0.4756], ["O", 0.1259, 0.5529, 0.6129], ["O", 0.3088, 0.6662, 0.4832], ["O", 0.1317, 0.2904, 0.9245], ["Hf", 0.4282, 0.7181, 0.6306], ["O", 0.9316, 0.031, 0.8707], ["Sc", 0.2875, 0.4255, 0.1178], ["O", 0.7352, 0.8082, 0.1733]]}, "structure_after_r2scan": {"lattice_angstrom": [[10.712, 0.083, 0.142], [0.083, 11.2, 0.277], [0.142, 0.277, 10.695]], "sites_fractional": [["O", 0.9331, 0.0054, 0.393], ["Sc", 0.9244, 0.4846, 0.0396], ["O", 0.7835, 0.1954, 0.4055], ["O", 0.1793, 0.5253, 0.3496], ["Hf", 0.6433, 0.74, 0.03], ["Sc", 0.6111, 0.4458, 0.2285], ["O", 0.9587, 0.6097, 0.178], ["Sc", 0.7151, 0.325, 0.9088], ["O", 0.7511, 0.4632, 0.6233], ["O", 0.2994, 0.6123, 0.7602], ["Hf", 0.6058, 0.4324, 0.5212], ["O", 0.9406, 0.5819, 0.4262], ["O", 0.0505, 0.5979, 0.9236], ["O", 0.7594, 0.7297, 0.8824], ["O", 0.6063, 0.6969, 0.6534], ["Hf", 0.0814, 0.7284, 0.0978], ["Hf", 0.6935, 0.5822, 0.7837], ["Hf", 0.611, 0.1533, 0.4831], ["O", 0.669, 0.0344, 0.6313], ["Hf", 0.798, 0.0553, 0.7663], ["O", 0.5892, 0.3215, 0.3781], ["O", 0.1692, 0.7646, 0.2684], ["Sc", 0.1041, 0.6779, 0.4531], ["Hf", 0.9614, 0.179, 0.4518], ["O", 0.9653, 0.8205, 0.9821], ["O", 0.2605, 0.6269, 0.1033], ["O", 0.5438, 0.6232, 0.9092], ["O", 0.3818, 0.8172, 0.7692], ["O", 0.9122, 0.2911, 0.042], ["Sc", 0.6665, 0.8571, 0.5603], ["O", 0.6506, 0.5481, 0.3778], ["O", 0.0039, 0.2566, 0.2736], ["Hf", 0.2865, 0.1736, 0.349], ["O", 0.5505, 0.2679, 0.6151], ["O", 0.4694, 0.8048, 0.0125], ["O", 0.588, 0.4248, 0.8008], ["O", 0.287, 0.3711, 0.7004], ["O", 0.8815, 0.6285, 0.7033], ["O", 0.1744, 0.0628, 0.7141], ["Sc", 0.0502, 0.9571, 0.6215], ["Hf", 0.1778, 0.4667, 0.8184], ["Hf", 0.093, 0.2348, 0.0883], ["Hf", 0.9375, 0.4822, 0.6101], ["O", 0.8085, 0.226, 0.7958], ["O", 0.1074, 0.8312, 0.7503], ["O", 0.6569, 0.2809, 0.1076], ["Sc", 0.3574, 0.9285, 0.0923], ["O", 0.785, 0.0704, 0.1614], ["Hf", 0.7973, 0.9239, 0.2996], ["Sc", 0.9202, 0.9836, 0.0406], ["O", 0.0706, 0.0602, 0.1357], ["O", 0.7947, 0.4839, 0.9127], ["O", 0.5573, 0.2024, 0.9029], ["O", 0.6799, 0.5936, 0.1337], ["O", 0.0947, 0.423, 0.1283], ["O", 0.1373, 0.0962, 0.4324], ["O", 0.0182, 0.3852, 0.7486], ["Sc", 0.7855, 0.6466, 0.2918], ["Hf", 0.1026, 0.9442, 0.3112], ["O", 0.223, 0.8214, 0.9866], ["O", 0.8298, 0.4288, 0.2367], ["O", 0.5091, 0.0169, 0.1596], ["Hf", 0.2761, 0.4642, 0.5312], ["O", 0.2863, 0.9916, 0.2722], ["O", 0.331, 0.0326, 0.9456], ["O", 0.774, 0.7837, 0.4234], ["O", 0.2661, 0.2543, 0.1773], ["Hf", 0.6228, 0.1036, 0.05], ["Sc", 0.4664, 0.9385, 0.3478], ["O", 0.9477, 0.1204, 0.632], ["O", 0.7292, 0.9964, 0.939], ["O", 0.4427, 0.1087, 0.4204], ["O", 0.9911, 0.3558, 0.4836], ["O", 0.4794, 0.8479, 0.5171], ["Sc", 0.4623, 0.3069, 0.7787], ["O", 0.4518, 0.5172, 0.5703], ["Hf", 0.3343, 0.6544, 0.2786], ["O", 0.6463, 0.9855, 0.3963], ["Sc", 0.816, 0.2496, 0.2089], ["O", 0.9684, 0.8627, 0.2097], ["O", 0.4375, 0.791, 0.2549], ["O", 0.2831, 0.3183, 0.4413], ["O", 0.3198, 0.4684, 0.9466], ["O", 0.8755, 0.8936, 0.7], ["Hf", 0.0092, 0.4473, 0.3075], ["Hf", 0.9467, 0.7519, 0.8128], ["Sc", 0.048, 0.1993, 0.7816], ["Hf", 0.2514, 0.9333, 0.8263], ["O", 0.4276, 0.5001, 0.2299], ["Hf", 0.3644, 0.6711, 0.9267], ["O", 0.101, 0.8499, 0.4824], ["O", 0.1212, 0.5509, 0.6056], ["O", 0.3042, 0.6628, 0.4734], ["O", 0.1526, 0.2846, 0.9154], ["Hf", 0.4198, 0.7056, 0.6241], ["O", 0.9718, 0.0629, 0.8811], ["Sc", 0.286, 0.4365, 0.1259], ["O", 0.7322, 0.8128, 0.1731]]}, "run_times": ["r²SCAN and HSE06 on the channel in our DFT code, 2 runs (3 to 12 atoms): 17 to 235 s each on 16 vCPUs (AMD EPYC, Intel Xeon).", "melt, quench and vibrations of the glass with PET-MAD, 6 runs (98 atoms): 1,134 to 1,281 s each on 4 vCPUs (Intel Xeon).", "r²SCAN relaxation of the glass in our DFT code, 6 runs (98 atoms): 154 to 332 s each on 16 vCPUs (AMD EPYC, Intel Xeon).", "levels of the glass in our DFT code, once with HSE06 and twice with dielectric-dependent PBE0, 6 runs (98 atoms): 350 to 711 s each on 16 vCPUs (AMD EPYC, Intel Xeon).", "melt and quench of the film with PET-MAD, 16 runs (152 atoms): 2,460 to 2,853 s each on 4 vCPUs (AMD EPYC).", "relaxation of the sheet on the film with PET-MAD and D3, 16 runs (188 atoms): 469 to 1,089 s each on 4 vCPUs (AMD EPYC).", "r²SCAN+rVV10 relaxation of the stack in our DFT code, 16 runs (188 atoms): 131 to 362 s each on 16 vCPUs (AMD EPYC, Intel Xeon)."]}